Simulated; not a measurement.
{"formula": "Ba2Cu3AgAs4", "space_group": "P-4m2", "property": "relaxed structure and formation energy", "method": {"name": "r²SCAN", "program": "dft", "known_error": "On compounds other than oxides and halides in our tests, it missed measured formation enthalpies by 0.06 eV per atom and volumes by 1.6% on average. Its competing phases and elements may have used any of our builds. Put on one zero, their energies agreed within 0.13 meV per atom in nine of ten, but about one magnetic run in fifty ended in another state."}, "notes": ["A learned potential took the relaxation's first steps, and DFT finished it. No distortion of lower symmetry was looked for, except any that an order of spins or orbitals brings, so the crystal may be unstable against one.", "The hull is built from a list of measured and predicted phases of these elements, in the same method. Most of those were relaxed by a learned potential and then loosely by DFT, which in a few left the potential's cell as it was.", "In our tests the cohesive energies of 22 transition metals missed by 0.4 eV per atom on average, and a compound carries its elements' errors in proportion.", "The states at the Fermi level are averaged over about 0.1 eV.", "A label such as Cu1 counts that element's sites, in the structure's order.", "The formation energy is relative to bcc Ba, fcc Cu, fcc Ag and black As (not its usual form).", "Our list of phases has no other structure of this formula, so none was compared."], "structure": {"cell": {"a": 4.498, "c": 10.256}, "sites": [["Ba", "2g", 0, 0.5, 0.2513], ["Cu", "1a", 0, 0, 0], ["Cu", "2g", 0, 0.5, 0.6128], ["Ag", "1b", 0.5, 0.5, 0], ["As", "1c", 0.5, 0.5, 0.5], ["As", "1d", 0, 0, 0.5], ["As", "2g", 0, 0.5, 0.8614]], "relaxed_in": "r²SCAN", "before_relaxation": {"source": "a calculated one from the Alexandria database", "space_group": "P-4m2", "cell": {"a": 4.537, "c": 10.35}, "sites": [["Ba", "2g", 0, 0.5, 0.2522], ["Cu", "1a", 0, 0, 0], ["Cu", "2g", 0, 0.5, 0.6139], ["Ag", "1b", 0.5, 0.5, 0], ["As", "1c", 0.5, 0.5, 0.5], ["As", "1d", 0, 0, 0.5], ["As", "2g", 0, 0.5, 0.8621]]}}, "values": {"formation_energy_eV_per_atom": -0.591, "energy_above_hull_meV_per_atom": 31, "cohesive_energy_eV_per_atom": 3.6, "band_gap_eV": 0.0, "states_at_fermi_level_per_eV_per_atom": 0.41, "unenhanced_sommerfeld_coefficient_mJ_per_K2_per_mol_of_atoms": 0.96, "density_g_per_cm3": 6.99, "volume_Å3_per_atom": 20.75, "magnetic_order": "none", "dimensions_of_bonding": 3, "is_polar": false, "nearest_neighbours_Å": {"Cu–As": 2.53, "Ag–As": 2.66, "Ba–As": 3.38}, "neighbours": {"Ba": "8 As (4 at 3.38 and 4 at 3.40 Å), 6 Cu (2 at 3.42 and 4 at 3.47 Å) and 2 Ag at 3.42 Å [1 more As at 4.00 Å]", "Cu1": "4 As at 2.66 Å, 4 Ag at 3.18 Å and 4 Ba at 3.42 Å [CuAs₄ tetrahedron, angles 107 to 115°]", "Cu2": "5 As (4 at 2.53 and 1 at 2.55 Å) [distorted CuAs₅ square pyramid]", "Ag": "4 As at 2.66 Å, 4 Cu at 3.18 Å and 4 Ba at 3.42 Å [AgAs₄ tetrahedron, angles 107 to 115°]", "As1 and As2": "4 Cu at 2.53 Å and 4 Ba at 3.40 Å", "As3": "3 Cu (1 at 2.55 and 2 at 2.66 Å), 2 Ag at 2.66 Å and 4 Ba at 3.38 Å"}, "shortest_distances_of_other_pairs_Å": {"Cu–Cu": 3.93}, "lowest_mixture_of_other_formulas": [{"formula": "Ba2Cu3As4", "space_group": "Ibam", "share_of_atoms": 0.9, "formation_energy_eV_per_atom": -0.692, "structure_is_by_analogy": true}, {"formula": "Ag", "share_of_atoms": 0.1}], "energy_above_that_mixture_meV_per_atom": 31}, "notes_on_the_results": {"notes": ["Through its 8 As, Ba shares faces with 4 Ba and 5 Cu, edges with 4 Ba, 2 Cu and 2 Ag, and corners with 4 Ba, 8 Cu and 4 Ag. Through its 4 As, Cu1 shares edges with 4 Ba and 4 Ag, and corners with 8 Ba and 8 Cu (Cu–As–Cu 115 to 122°). Through its 5 As, Cu2 shares faces with 5 Ba, edges with 4 Cu, and corners with 4 Ba, 6 Cu (Cu–As–Cu 122 to 126°) and 2 Ag. Through its 4 As, Ag shares edges with 4 Ba and 4 Cu, and corners with 8 Ba, 4 Cu and 4 Ag (Ag–As–Ag 115°).", "No lower state came from starting with parallel spins."]}, "run_times": {"relaxation_and_ground_state": ["The learned potential PET-MAD, first guess at the structure, which DFT may not use (10 atoms): 18 s on 4 vCPUs (AMD EPYC).", "r²SCAN single point, 5 runs (10 atoms): from 13 s (192 k-points, light settings) to 31 s (192 k-points, spin-polarised, light settings) on 4 vCPUs (AMD EPYC), summing to 2.0 min.", "r²SCAN relaxation, 2 runs (10 atoms, 4 steps): 12 s (196 k-points) and 17 s (432 k-points) on 16 vCPUs (AMD EPYC).", "r²SCAN single point with band energies (10 atoms, 216 k-points, bands at 121 k-points): 17 s on 16 vCPUs (AMD EPYC).", "Together these used 21 vCPU-minutes."]}}